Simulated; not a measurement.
{"formula": "K2CaCeF8", "space_group": "I-4m2", "property": "electric field gradients and quadrupole couplings", "method": {"name": "r²SCAN", "program": "dft", "known_error": "In our tests on 74 crystals, 83 quadrupole couplings of various elements lay typically 10% from the measured ones, and within 25% four times in five, though small ones can be far off."}, "notes": ["The gradients are for atoms at rest. Vzz is the tensor's principal value of largest size. A coupling is the size of eQVzz/h, for the isotope's tabulated quadrupole moment Q (Stone, IAEA, INDC(NDS)-0833, 2021). A site's number counts its element's sites in the structure's order.", "Spin–orbit coupling is left out, which can move the gradients at and beside Ce. In our tests it moved some heavy elements' by next to nothing, and Bi's in Bi₂Se₃ by over half.", "The remaining notes are on the crystal's structure and ground state.", "The gap of a halide in r²SCAN is typically 25 to 35% too narrow, by our tests."], "structure": {"cell": {"a": 5.831, "c": 10.962}, "sites": [["K", "2a", 0, 0, 0], ["K", "2c", 0, 0.5, 0.25], ["Ca", "2b", 0, 0, 0.5], ["Ce", "2d", 0, 0.5, 0.75], ["F", "16j", 0.2115, 0.2611, 0.6288]], "relaxed_in": "r²SCAN", "starting_structure": "a calculated one from the Alexandria database"}, "values": {"sites": {"K1": {"Vzz_1e21_V_per_m2": 1.01, "asymmetry": 0.0, "Vzz_axis": "along c", "isotope": "39K", "quadrupole_coupling_size_MHz": 1.47, "highest_NQR_line_MHz": 0.737}, "K2": {"Vzz_1e21_V_per_m2": 1.74, "asymmetry": 0.0, "Vzz_axis": "along c", "isotope": "39K", "quadrupole_coupling_size_MHz": 2.53, "highest_NQR_line_MHz": 1.27}, "Ca": {"Vzz_1e21_V_per_m2": -0.161, "asymmetry": 0.0, "isotope": "43Ca", "quadrupole_coupling_size_MHz": 0.158, "highest_NQR_line_MHz": 0.034}, "Ce": {"Vzz_1e21_V_per_m2": -1.0, "asymmetry": 0.0}, "F": {"Vzz_1e21_V_per_m2": 4.3, "asymmetry": 0.14}}}, "ground_state": {"method": "r²SCAN", "program": "dft", "energy_above_hull_meV_per_atom": 28, "magnetic_order": "none"}, "run_times": {"this_property": ["r²SCAN single point with electric field gradients (12 atoms, 200 k-points): 20 s on 4 vCPUs (Intel Xeon)."]}}